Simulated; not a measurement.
{"formula": "K2InUBr6", "space_group": "C2/m", "property": "magnetic ground state among collinear orders", "method": {"name": "r²SCAN+U (U = 1 eV on uranium)", "program": "dft", "known_error": "On oxides and halides of Ce and uranium we have tested it on only two measured magnets, which are too few to give its error."}, "notes": ["The moments are spins alone, and a site's is that within a sphere whose radius is about 0.4 of its atom's shortest bond.", "The values with spin–orbit coupling rest on a further run, with no atom moved and the spins started along c. All the others leave it out. A small change in an actinide's spin doesn't show that the coupling matters little.", "The moments on uranium are the spins alone, without the orbital moment, which opposes the spin and is usually as large or larger. The real moments on uranium, and their order, may be quite different, or they may vanish.", "In our tests on UO₂, CeO₂ and CeF₃, the gap in r²SCAN+U was about 1 to 3 eV too narrow (against the measured gaps in Chen and Kaltsoyannis, J. Phys. Chem. C 126, 11426, 2022; Lukens et al., Chemical Science, 2023; and Itoh et al., Journal of Luminescence, 2009).", "With spin–orbit coupling a gap in r²SCAN+U is usually too narrow, so it needn't be nearer the real one than the gap without."], "caution": "Some of these results are doubtful; see the notes after them.", "values": {"magnetic_order": "ferromagnetic", "kind_of_order_is_decided_in_this_method": false, "net_moment_μB_per_formula_unit": 3.0, "magnetisation_T": 0.088, "site_moments_μB": {"U": 2.78}, "with_spin_orbit": {"sizes_of_spin_moments_μB": {"U": 2.68}, "net_spin_moment_μB_per_formula_unit": 2.9}, "without_it_on_the_same_k_points": {"sizes_of_spin_moments_μB": {"U": 2.78}, "net_spin_moment_μB_per_formula_unit": 3.0}}, "structure": {"cell": {"a": 14.008, "b": 8.307, "c": 8.234, "beta": 123.78}, "sites": [["K", "4i", 0.2488, 0, 0.7134], ["In", "2a", 0, 0, 0], ["U", "2d", 0, 0.5, 0.5], ["Br", "4i", 0.2718, 0, 0.1341], ["Br", "8j", 0.079, 0.2551, 0.3464]], "relaxed_in": "r²SCAN+U (U = 1 eV on uranium)", "starting_structure": "a calculated one from the Alexandria database"}, "ground_state": {"method": "r²SCAN+U", "program": "dft", "energy_above_hull_meV_per_atom": 60}, "notes_on_the_results": {"notes": ["The magnetic order is undecided, since the lowest states are too close to rank with confidence. One of them has opposed spins and no net moment, and the values are for another. The spins lie 8.1 Å or more apart and hardly couple, so they would be paramagnetic at all but the lowest temperatures.", "This is the lowest state found from seven collinear starts. With the full k-points, and relaxed only where that promised a gain, the best other state, in which the share of U–U pairs that are opposed is none at 8.14 Å and all at 8.23 Å, lies within 0.1 meV per U of it. The gap depends on the order: in r²SCAN+U and on the same k-points, another state, with opposed spins and no net moment, has a gap that is 0.14 eV wider.", "The electrons with a U may settle in several states, and this is the lowest that a search found in this cell."]}}